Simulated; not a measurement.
{"material": "amorphous SiO₂/largely crystalline HfO₂ with an oxide layer of 50% Ba and 50% Ta", "family": "dipole layers between amorphous silica and largely crystalline hafnia", "design": {"dopant": "Ta", "codopant": "Ba", "share": 50}, "added_cations_1e14_per_cm2": {"Ba": 3.63, "Ta": 3.63}, "method": "Learned potentials made this structure. NEP89 quenched the two films, and PET-MAD relaxed them, and then, with every mass set to 25 u, melted the middle of the stack at 5000 K, held it at 3200 K for 4.5 ps, cooled it to 1400 K in 9 ps and then to 100 K, and relaxed it. r²SCAN at 500 eV (PAW, Γ point, dipole correction) then relaxed it for up to 12 steps, towards 0.12 eV/Å. Atoms tagged 0 stayed where the potentials put them, and those tagged 2 moved as one body. The undoped stacks' and crystalline oxides' values were calculated beforehand in the DFT code, with the same PAW files. A threshold shift is the vacuum step of a blank, which is the same stack with a layer of HfO₂, less this stack's.", "check_against_measurements": "This method missed its check: for six elements, differences between mean shifts were 0.32 V off, where 0.25 was allowed and predicting no change gives 0.44. That supports a large change's direction, and not its size. The other quantities are unchecked. No measured shift was compared for Ba.", "limits": "There is no silicon channel, gate metal or fixed charge, and the layer was put at the interface by hand. The potentials have no explicit long-range electrostatics. PET-MAD's energies favour large dipoles more than r²SCAN's do, so it probably exaggerates differences between layers. The slab's free faces can set its gap. The melt's height is fixed by an assumed volume for each oxide, which the added thickness mostly repeats.", "note": "This is one small glass. Its step scatters from glass to glass by 0.6 to 1.2 V, depending on the layer, so only the mean of many is a prediction. A state's shares are as the DFT code divides it among the atoms, and another division would give other shares.", "zero_of_the_shifts": "The blank only adds HfO₂ to HfO₂, which should shift nothing, yet its vacuum step lies 0.26 ± 0.05 V from that of the stack with no layer, for an unknown cause. So the zero of these shifts is unsure by about that much, and those from the blank were mostly more negative than the measured ones.", "threshold_shift_of_all_cells_V": {"mean": -0.731, "standard_error": 0.082, "cells": 128, "mean_from_the_stack_with_no_layer": -0.466}, "r2SCAN": {"vacuum_step_hafnia_less_silica_eV": -0.303, "slab_gap_eV": 3.941, "highest_filled_state_shares": {"O": 0.95, "Si": 0.0, "Hf": 0.04, "Ta": 0.01, "Ba": 0.0}, "lowest_empty_state_shares": {"O": 0.38, "Si": 0.01, "Hf": 0.05, "Ta": 0.55, "Ba": 0.01}, "threshold_shift_V": -1.12, "largest_force_left_eV_per_angstrom": 0.09, "dopants": {"Ba": {"effective_coordination_number": 5.0, "oxygen_bond_angstrom": 2.674, "share_of_its_oxygens_on_Si": 0.53, "share_of_its_oxygens_on_Hf": 0.47}, "Ta": {"effective_coordination_number": 4.92, "oxygen_bond_angstrom": 1.937, "share_of_its_oxygens_on_Si": 0.16, "share_of_its_oxygens_on_Hf": 0.68}}, "Si_O_Si_bridges": 44, "oxygens_on_one_Si": 8, "O_O_bonds": 0}, "structure_from_the_learned_potentials": {"cell_angstrom": [10.5, 10.5, 30.0], "elements": "O O Si O O O O O O Si Si O Si Si Si O O O Si O O O Si O O O Si Si O O Si O O O Si O Si O O Si O O O O O Si O Si O Si Si O O Si Si Si O O O O O Si O O O O Si Si O O O O Hf Hf O Hf O O Hf O Hf O O Hf Hf O Hf O Hf O O O O O O Hf O O O O O Hf O Hf O O Hf Hf O O Hf O O O O O O O O O Hf O O O O Hf O O Hf Hf Hf O O Hf O Hf Hf O O O O O Hf O O Ta Ba Ba O Ba O O O O O O O O Ba O O O Ta Ta Ta O", "tags": "1000010001111101010001000001111010010001110111011001110010010001001010101112121211112221212222111111221111212121222121221211221211112222222211221111111111111111111111", "positions_angstrom": [[5.108, 4.304, 10.327], [2.27, 1.735, 8.586], [4.449, 5.534, 6.388], [8.019, 7.15, 5.395], [8.524, 3.012, 6.62], [0.062, 4.86, 10.743], [5.318, 6.712, 5.647], [0.569, 9.319, 8.836], [6.514, 10.289, 7.886], [2.066, 2.446, 10.044], [2.865, 7.212, 11.86], [5.555, 8.538, 9.65], [3.604, 2.133, 12.855], [3.082, 1.112, 15.726], [6.81, 8.898, 8.703], [2.82, 2.011, 14.297], [5.598, 1.404, 6.023], [8.316, 9.049, 9.368], [6.651, 0.181, 6.288], [6.735, 7.722, 7.593], [9.37, 0.597, 8.039], [6.479, 9.562, 12.508], [8.494, 4.187, 7.733], [1.124, 5.967, 8.511], [9.398, 8.479, 7.086], [2.342, 7.92, 7.364], [1.857, 1.486, 6.998], [9.91, 3.416, 10.368], [5.043, 0.306, 10.601], [6.818, 8.777, 15.306], [8.076, 2.487, 12.843], [7.057, 4.287, 8.433], [3.569, 8.617, 11.331], [2.818, 5.676, 6.294], [5.484, 4.293, 8.778], [6.46, 5.272, 12.226], [4.62, 2.615, 6.52], [8.17, 0.663, 5.851], [8.886, 5.684, 7.316], [4.283, 9.451, 10.111], [1.785, 8.434, 18.903], [8.808, 6.206, 13.146], [1.88, 10.378, 6.766], [2.828, 1.966, 11.416], [0.506, 2.233, 10.434], [1.387, 5.358, 9.954], [4.791, 5.529, 7.983], [4.98, 4.804, 11.85], [6.872, 1.69, 12.116], [1.972, 9.331, 7.999], [1.638, 6.504, 7.044], [8.868, 3.051, 11.537], [4.369, 3.591, 12.791], [7.51, 5.369, 13.465], [9.27, 1.555, 6.716], [6.573, 7.714, 5.974], [1.938, 6.648, 10.7], [0.367, 1.914, 6.439], [4.869, 4.063, 5.788], [6.659, 6.029, 14.714], [4.868, 2.918, 8.122], [9.285, 6.987, 6.434], [3.149, 9.836, 8.991], [8.802, 1.462, 13.929], [9.59, 3.572, 8.761], [6.321, 9.27, 5.501], [5.846, 0.426, 12.033], [9.541, 9.507, 8.342], [2.36, 4.053, 9.874], [3.066, 2.214, 6.201], [4.066, 6.118, 12.072], [0.346, 6.641, 6.043], [4.822, 4.395, 20.477], [6.741, 1.818, 19.398], [3.098, 8.684, 21.058], [3.201, 0.807, 23.067], [6.675, 0.518, 20.967], [8.451, 9.899, 22.589], [6.437, 6.855, 19.117], [6.7, 7.494, 24.602], [3.073, 1.904, 19.017], [8.45, 0.559, 19.076], [1.38, 2.969, 18.93], [5.74, 9.73, 16.954], [10.201, 6.055, 23.079], [3.197, 4.681, 24.552], [8.454, 3.39, 24.175], [4.985, 2.798, 18.899], [4.952, 8.642, 24.173], [6.925, 8.519, 20.44], [1.452, 7.171, 22.786], [4.95, 1.925, 22.782], [4.952, 7.173, 22.784], [3.199, 9.931, 24.535], [1.304, 0.332, 18.728], [8.58, 9.681, 20.49], [3.198, 2.143, 16.959], [9.898, 1.999, 16.986], [4.712, 5.548, 18.804], [10.371, 8.557, 20.734], [10.2, 7.493, 24.601], [3.201, 6.054, 23.079], [3.129, 0.56, 20.643], [5.002, 9.483, 20.484], [3.18, 5.663, 21.016], [5.279, 0.159, 18.758], [6.7, 6.057, 23.076], [3.237, 6.964, 17.907], [10.205, 2.24, 24.595], [6.668, 3.285, 20.778], [8.451, 8.645, 24.174], [8.331, 3.089, 18.925], [8.456, 4.649, 22.596], [1.455, 1.925, 22.777], [1.447, 9.896, 22.588], [10.325, 0.596, 20.89], [6.703, 9.937, 24.545], [1.432, 5.824, 18.845], [4.956, 9.898, 22.589], [10.206, 4.683, 24.553], [10.4, 7.055, 19.31], [3.201, 2.237, 24.602], [6.588, 5.775, 20.874], [3.168, 3.205, 20.599], [4.947, 4.647, 22.596], [4.95, 3.39, 24.177], [7.179, 0.91, 16.601], [6.702, 4.684, 24.547], [1.513, 4.496, 20.454], [8.419, 4.501, 20.461], [10.105, 1.94, 19.212], [10.138, 3.363, 20.662], [8.45, 7.174, 22.784], [10.203, 0.806, 23.069], [6.701, 2.243, 24.598], [1.451, 8.64, 24.173], [6.701, 0.808, 23.07], [3.204, 7.491, 24.605], [10.2, 9.935, 24.544], [8.452, 1.924, 22.782], [10.322, 5.833, 20.979], [1.875, 0.068, 16.006], [1.454, 3.389, 24.175], [1.451, 4.645, 22.593], [4.721, 7.961, 19.255], [0.808, 9.414, 17.242], [5.065, 4.106, 16.424], [8.708, 8.715, 13.291], [7.082, 8.326, 17.753], [4.448, 8.551, 14.133], [9.779, 9.918, 15.874], [4.361, 8.297, 16.778], [3.198, 5.722, 16.412], [6.8, 5.808, 17.349], [4.61, 0.879, 13.005], [2.151, 7.452, 13.25], [8.58, 6.164, 19.2], [7.72, 3.746, 13.812], [1.0, 5.893, 15.011], [9.231, 6.954, 15.891], [4.492, 0.296, 15.668], [1.514, 7.864, 16.572], [7.468, 7.138, 16.182], [8.871, 1.026, 15.859], [1.629, 9.63, 20.505], [9.809, 8.754, 18.248]]}, "structure_after_r2SCAN": {"cell_angstrom": [10.5, 10.5, 30.0], "elements": "O O Si O O O O O O Si Si O Si Si Si O O O Si O O O Si O O O Si Si O O Si O O O Si O Si O O Si O O O O O Si O Si O Si Si O O Si Si Si O O O O O Si O O O O Si Si O O O O Hf Hf O Hf O O Hf O Hf O O Hf Hf O Hf O Hf O O O O O O Hf O O O O O Hf O Hf O O Hf Hf O O Hf O O O O O O O O O Hf O O O O Hf O O Hf Hf Hf O O Hf O Hf Hf O O O O O Hf O O Ta Ba Ba O Ba O O O O O O O O Ba O O O Ta Ta Ta O", "tags": "1000010001111101010001000001111010010001110111011001110010010001001010101112121211112221212222111111221111212121222121221211221211112222222211221111111111111111111111", "positions_angstrom": [[5.102, 4.348, 10.304], [2.27, 1.735, 8.586], [4.449, 5.534, 6.388], [8.019, 7.15, 5.395], [8.524, 3.012, 6.62], [0.124, 4.939, 10.724], [5.318, 6.712, 5.647], [0.569, 9.319, 8.836], [6.514, 10.289, 7.886], [2.108, 2.532, 10.011], [2.906, 7.331, 11.865], [5.554, 8.565, 9.646], [3.756, 2.3, 12.745], [3.41, 1.616, 15.597], [6.81, 8.898, 8.703], [2.947, 2.33, 14.153], [5.598, 1.404, 6.023], [8.324, 9.048, 9.367], [6.651, 0.181, 6.288], [6.735, 7.722, 7.593], [9.37, 0.597, 8.039], [6.65, 9.707, 12.272], [8.494, 4.187, 7.733], [1.124, 5.967, 8.511], [9.398, 8.479, 7.086], [2.342, 7.92, 7.364], [1.857, 1.486, 6.998], [9.955, 3.508, 10.358], [5.092, 0.411, 10.499], [6.849, 9.359, 15.04], [8.069, 2.756, 12.811], [7.057, 4.287, 8.433], [3.609, 8.739, 11.352], [2.818, 5.676, 6.294], [5.484, 4.293, 8.778], [6.509, 5.554, 12.011], [4.62, 2.615, 6.52], [8.17, 0.663, 5.851], [8.886, 5.684, 7.316], [4.318, 9.534, 10.105], [2.242, 9.031, 18.684], [8.927, 6.386, 12.721], [1.88, 10.378, 6.766], [2.938, 2.112, 11.342], [0.558, 2.328, 10.455], [1.452, 5.442, 9.967], [4.791, 5.529, 7.983], [5.05, 4.961, 11.782], [6.891, 1.879, 12.127], [1.972, 9.331, 7.999], [1.638, 6.504, 7.044], [8.858, 3.216, 11.473], [4.582, 3.718, 12.733], [7.604, 5.7, 13.204], [9.27, 1.555, 6.716], [6.573, 7.714, 5.974], [1.992, 6.764, 10.676], [0.367, 1.914, 6.439], [4.869, 4.063, 5.788], [6.874, 6.552, 14.414], [4.868, 2.918, 8.122], [9.285, 6.987, 6.434], [3.149, 9.836, 8.991], [8.925, 1.886, 13.91], [9.59, 3.572, 8.761], [6.321, 9.27, 5.501], [5.934, 0.559, 11.931], [9.541, 9.507, 8.342], [2.405, 4.131, 9.814], [3.066, 2.214, 6.201], [4.054, 6.19, 12.058], [0.346, 6.641, 6.043], [5.419, 5.05, 20.227], [7.303, 2.476, 19.065], [3.699, 9.367, 20.75], [3.779, 1.499, 22.8], [7.23, 1.2, 20.653], [9.029, 10.591, 22.322], [7.085, 7.516, 18.83], [7.278, 8.186, 24.335], [3.686, 2.513, 18.834], [9.04, 1.274, 18.768], [1.97, 3.606, 18.71], [6.029, 10.342, 16.778], [10.779, 6.746, 22.812], [3.775, 5.372, 24.285], [9.032, 4.082, 23.908], [5.531, 3.471, 18.607], [5.53, 9.334, 23.906], [7.554, 9.199, 20.118], [2.03, 7.863, 22.519], [5.528, 2.617, 22.515], [5.529, 7.865, 22.517], [3.777, 10.623, 24.268], [1.811, 0.943, 18.539], [9.228, 10.351, 20.16], [3.555, 2.722, 16.749], [10.332, 2.731, 16.679], [5.322, 6.179, 18.538], [10.998, 9.194, 20.631], [10.777, 8.185, 24.334], [3.779, 6.746, 22.812], [3.609, 1.283, 20.498], [5.624, 10.129, 20.259], [3.751, 6.365, 20.695], [5.596, 0.84, 18.576], [7.278, 6.749, 22.809], [3.783, 7.526, 17.947], [10.783, 2.932, 24.328], [7.237, 3.948, 20.472], [9.029, 9.336, 23.906], [8.912, 3.788, 18.664], [9.034, 5.341, 22.329], [2.033, 2.616, 22.51], [2.024, 10.588, 22.321], [10.862, 1.279, 20.629], [7.281, 10.628, 24.278], [1.97, 6.426, 18.599], [5.534, 10.589, 22.322], [10.784, 5.375, 24.286], [10.978, 7.715, 19.15], [3.779, 2.929, 24.335], [7.178, 6.45, 20.604], [3.769, 3.874, 20.366], [5.524, 5.339, 22.329], [5.528, 4.082, 23.91], [7.469, 1.678, 16.668], [7.279, 5.375, 24.28], [2.09, 5.112, 20.219], [8.982, 5.16, 20.203], [10.681, 2.634, 18.967], [10.705, 4.026, 20.426], [9.028, 7.865, 22.517], [10.781, 1.497, 22.802], [7.279, 2.935, 24.331], [2.029, 9.332, 23.906], [7.279, 1.5, 22.803], [3.781, 8.183, 24.338], [10.778, 10.626, 24.277], [9.03, 2.616, 22.515], [10.892, 6.482, 20.73], [2.286, 0.475, 15.875], [2.032, 4.081, 23.908], [2.029, 5.337, 22.326], [5.357, 8.58, 19.048], [1.114, 10.014, 17.107], [5.513, 4.73, 16.212], [8.993, 8.855, 12.696], [7.529, 8.986, 17.389], [4.351, 8.877, 14.24], [10.048, 10.539, 15.942], [4.526, 9.063, 16.769], [3.708, 6.527, 16.255], [7.349, 6.46, 17.03], [4.657, 0.964, 12.88], [2.176, 7.595, 13.24], [9.17, 6.802, 18.91], [7.68, 4.089, 13.685], [1.249, 6.207, 15.258], [9.443, 7.755, 15.178], [4.859, 0.902, 15.485], [1.421, 8.352, 16.476], [7.745, 7.809, 15.768], [9.155, 1.64, 15.844], [2.182, 10.289, 20.284], [10.161, 9.483, 18.355]]}, "run_times": ["melt and quench of 2 cells with the learned potential PET-MAD, 64 runs (166 atoms): 1,967 to 9,373 s each on 4 vCPUs (AMD EPYC, Intel Xeon).", "r²SCAN relaxation, 128 runs (166 atoms): 128 to 1,095 s each on 16 vCPUs (AMD EPYC, Intel Xeon).", "HSE06 single point, 4 runs (166 atoms): 546 to 1,048 s each on 16 vCPUs (AMD EPYC, Intel Xeon)."]}